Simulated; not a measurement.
{"film": "amorphous In–Ga–Zn oxide (In:Ga:Zn = 1:4:1)", "defect": "an oxygen vacancy", "method": "Plane-wave PAW DFT in VASP 6.6.1, with the potentials In_d, Ga_d_GW, Zn, O and H, at 450 eV, in a periodic amorphous cell of about 72 metal atoms, made self-consistent at the one k-point (¼, ¼, ¼). Each run begins with a rough one in PBEsol, which in a charged cell gives a BRMIX warning, as it starts from neutral atoms. Every run is a single point at a structure that r²SCAN relaxed in our DFT code, in a cell that a learned potential had quenched. A defect's structure is a minimum from a search about one site. It needn't be the lowest there, nor its charge the stable one. The cell has one defect for about 100 O, and a uniform background cancels any charge. Its O are matched to the perfect film's by the least movement, which also names any vacant site, and a distance from the defect is from the nearest of that site and its H. The O K edge is the absorption of X-rays by one O's 1s electron, in the dipole approximation, as the mean of three polarisations. The cell is made self-consistent, without spin, with a whole 1s electron or half of one taken from that O and from the cell, in the meta-GGA r²SCAN or LAK. With that density held, the empty levels are found at four special k-points. A line's energy is its level, plus the cost in total energy of the whole hole in the same functional, plus one constant for each method, which puts crystalline ZnO's highest peak at 537.6 eV, the median of seven published spectra, which span 1.1 eV. Lines are Gaussians, 1 eV wide at half height, and there are no vibrations or excitations of a second electron. Everything is for 528 to 548 eV. The edge is where the cross-section first reaches 0.25 Mb, the mean energy is weighted by it, and a peak is a maximum that stands out by 3% of the highest. An initial-state shift is the depth of r²SCAN's 1s level with no hole, less the mean in the perfect cell. For that, the levels of the half of the atoms that lie furthest from the defect are aligned with the perfect cell's. The O is the hydroxyl's, or at a vacancy the one within 4 Å whose level the vacancy changes most, up or down. It's compared with the O at the same site of the perfect film. A film's spectrum would be the mean over all its O. In, Ga and Zn count as bonded to O within 2.65, 2.35 and 2.5 Å, and to H within 2.45, 2.2 and 2.25, and H to O within 1.3.", "film's_making": "The film is modelled by 8 cubic, periodic and stoichiometric cells of 174 atoms, with no surface and no hydrogen of their own. A learned potential cooled each from a melt, at 10 K/ps from 1,900 to 700 K, at no pressure. r²SCAN relaxed the cells to zero pressure, though a cube keeps a shear stress of about 1 GPa, and aged them: it put a vacancy (neutral, and +2) or a proton at each O, or a hydride beside each metal atom, relaxed, undid that and relaxed again, and kept any form that was over 0.04 eV lower with no O–O or metal–metal bond. A wider search can still find lower ones. A sputtered or ALD film isn't made so, and its structure may differ.", "known_errors": "At three sites in r²SCAN with a whole hole, a 3×3×3 mesh in place of the four k-points changed the cross-section by 1% on average, and moved the edge and peaks by at most 0.1 eV, though a faint peak can come or go. No larger cell was tried, and no second code has repeated a spectrum.", "lab_check": "Six measured peaks of crystalline β-Ga₂O₃, In₂O₃ and Mg(OH)₂ were compared with our nearest ones. On the scale that we had fixed beforehand, from the highest peaks of ZnO and MgO, r²SCAN's with a whole hole were 1.0 eV off on average, or 30% of the peaks' spacing, which misses our bar of 15%. That matched different peaks of MgO, so after seeing the spectra we set the scale here on ZnO alone. On it the miss is 0.5 eV (15%) with a whole hole in either functional, which is no fresh test. Half a hole does as well on the oxides, but gives no separate first peak in the hydroxide. The heights weren't checked, and we found no measured spectrum of a film like these or of a defect.", "series": "O K edges: oxygen vacancies in amorphous In–Ga–Zn oxide (In:Ga:Zn = 1:4:1)", "cell": {"name": "cell 8, site 91", "atoms_with_no_defect": "In12 Ga48 Zn12 O102", "side_Å": 12.8, "film's_density_g/cm³": 5.53}, "charge": "0", "metals_about_the_vacant_site_in_the_perfect_film": "InGaZn", "atoms_within_4_Å_of_the_defect_or_described_below,_by_their_numbers_in_this_cell,_xyz_in_Å": "the vacant site: 0.00 0.00 0.00; Ga 19: -1.09 0.86 -0.62; In 0: 1.17 0.68 0.79; Zn 63: 0.00 -1.58 -1.54; O 87: -0.47 0.14 -2.41; O 74: 1.57 -2.43 -0.51; O 101: -2.84 0.28 -0.85; O 145: 0.59 0.48 2.90; O 150: -1.49 2.69 -0.29; O 158: -1.64 -2.49 -0.83; O 159: 2.18 1.29 -1.83; O 140: 2.93 -0.36 1.19; O 147: 1.63 2.74 0.25; O 129: -2.46 0.92 1.89; O 134: -1.79 -1.41 2.38; Ga 57: -1.21 0.22 3.09; Ga 55: 0.67 1.41 -3.22; Ga 56: -3.21 -1.48 -1.24; Ga 15: 3.32 -1.72 0.02; Ga 21: -2.79 2.60 1.15; O 157: -0.07 2.99 -2.65", "O": "atom 159", "is": "the most changed O within 4 Å", "neighbours_(and_how_many_O_each_metal_has)": "Ga at 1.84 Å (4 O), Ga at 1.95 Å (5 O), Ga at 2.06 Å (5 O)", "from_the_defect_Å": 3.13, "in_the_perfect_film": "Ga at 1.81 Å (4 O), Ga at 1.86 Å (5 O), In at 2.38 Å (6 O)", "moved_from_there_Å": 0.7, "initial-state_shift_in_r²SCAN_eV": 0.32, "of_which_the_change_from_the_perfect_film_eV": 0.47, "absorption_in_the_perfect_film": {"cross-section_in_Mb_at_every_0.5_eV_from_528_eV": {"r²SCAN, whole hole": "0.00 0.00 0.00 0.00 0.00 0.00 0.01 0.05 0.15 0.35 0.70 1.15 1.25 1.10 0.90 0.75 0.75 0.77 0.71 0.63 0.58 0.53 0.53 0.54 0.52 0.48 0.46 0.46 0.48 0.48 0.46 0.43 0.36 0.30 0.29 0.32 0.32 0.32 0.35 0.39 0.42", "r²SCAN, half a hole": "0.00 0.00 0.00 0.00 0.00 0.01 0.03 0.08 0.16 0.30 0.56 0.82 1.05 1.23 1.08 0.91 0.92 1.00 0.99 0.84 0.70 0.63 0.60 0.65 0.66 0.65 0.62 0.60 0.60 0.58 0.58 0.51 0.41 0.37 0.37 0.36 0.35 0.36 0.39 0.42 0.45", "LAK, whole hole": "0.00 0.00 0.00 0.00 0.00 0.00 0.02 0.06 0.17 0.36 0.73 1.15 1.25 1.10 0.90 0.76 0.73 0.69 0.64 0.59 0.55 0.52 0.51 0.51 0.49 0.46 0.45 0.44 0.46 0.47 0.46 0.44 0.36 0.29 0.28 0.31 0.31 0.32 0.35 0.38 0.41"}, "peaks_in_eV_(and_Mb)": {"r²SCAN, whole hole": "533.8 (1.26)", "r²SCAN, half a hole": "534.5 (1.23), 536.7 (1.02), 540.0 (0.66)", "LAK, whole hole": "533.8 (1.26)"}, "edge_eV": {"r²SCAN, whole hole": 532.29, "r²SCAN, half a hole": 532.36, "LAK, whole hole": 532.25}, "mean_energy_eV": {"r²SCAN, whole hole": 538.52, "r²SCAN, half a hole": 538.81, "LAK, whole hole": 538.48}}, "absorption_with_the_defect": {"cross-section_in_Mb_at_every_0.5_eV_from_528_eV": {"r²SCAN, whole hole": "0.00 0.00 0.00 0.00 0.00 0.00 0.01 0.05 0.13 0.28 0.46 0.77 1.24 1.49 1.33 0.95 0.66 0.55 0.59 0.64 0.63 0.62 0.63 0.58 0.55 0.64 0.69 0.60 0.47 0.40 0.41 0.45 0.46 0.41 0.35 0.29 0.27 0.28 0.30 0.34 0.40", "r²SCAN, half a hole": "0.00 0.00 0.00 0.00 0.00 0.01 0.03 0.07 0.16 0.27 0.38 0.59 0.95 1.33 1.47 1.23 0.88 0.74 0.77 0.78 0.74 0.75 0.76 0.72 0.76 0.89 0.87 0.70 0.56 0.54 0.56 0.57 0.54 0.48 0.38 0.33 0.32 0.33 0.35 0.42 0.49", "LAK, whole hole": "0.00 0.00 0.00 0.00 0.00 0.00 0.01 0.06 0.16 0.30 0.47 0.79 1.22 1.41 1.27 0.90 0.62 0.52 0.55 0.61 0.59 0.59 0.62 0.57 0.53 0.61 0.68 0.60 0.46 0.39 0.40 0.43 0.45 0.41 0.34 0.29 0.27 0.29 0.30 0.33 0.40"}, "peaks_in_eV_(and_Mb)": {"r²SCAN, whole hole": "534.5 (1.49), 537.6 (0.64), 540.9 (0.69), 543.8 (0.46)", "r²SCAN, half a hole": "534.9 (1.48), 537.3 (0.78), 540.7 (0.91)", "LAK, whole hole": "534.5 (1.41), 539.0 (0.62), 541.0 (0.68), 543.9 (0.45)"}, "edge_eV": {"r²SCAN, whole hole": 532.41, "r²SCAN, half a hole": 532.38, "LAK, whole hole": 532.35}, "mean_energy_eV": {"r²SCAN, whole hole": 538.62, "r²SCAN, half a hole": 538.96, "LAK, whole hole": 538.61}}, "change_from_the_perfect_film_eV": {"edge": {"r²SCAN, whole hole": 0.12, "r²SCAN, half a hole": 0.03, "LAK, whole hole": 0.1}, "mean energy": {"r²SCAN, whole hole": 0.1, "r²SCAN, half a hole": 0.15, "LAK, whole hole": 0.14}}, "run_times": ["r²SCAN ground state, with core levels and field gradients, in VASP, 2 runs (173 to 174 atoms): 550 to 799 s each on 16 vCPUs (AMD EPYC, Intel Xeon).", "r²SCAN single point with a core hole, and its absorption at that density, in VASP, 2 runs (173 to 174 atoms): 1,810 to 2,860 s each on 16 vCPUs (AMD EPYC, Intel Xeon).", "r²SCAN single point with half a core hole, and its absorption at that density, in VASP, 2 runs (173 to 174 atoms): 2,282 to 3,201 s each on 16 vCPUs (AMD EPYC, Intel Xeon).", "LAK single point with a core hole, and its absorption at that density, in VASP, 2 runs (173 to 174 atoms): 1,673 to 2,336 s each on 16 vCPUs (AMD EPYC, Intel Xeon).", "LAK ground state, with core levels and field gradients, in VASP, 2 runs (173 to 174 atoms): 849 to 978 s each on 16 vCPUs (AMD EPYC)."]}